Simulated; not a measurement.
{"formula": "Y3ScO6", "space_group": "Ia-3", "property": "point defect", "of": {"defect": "Cl on O's site"}, "method": {"name": "r²SCAN supercell at one k-point, searched from several starting structures in PBEsol, corrected for its size, and set against HSE06's band edges", "program": "VASP 6.6.1, with our DFT code for the band edges and the permittivity, and pydefect 0.10.1 for the correction", "known_error": "Twenty donors' levels were 0.15 eV from measured ones on average, but the seven deeper than 0.1 eV were 0.4 off and the worst 1.4; formation energies were 0.5 eV off for Schottky and Frenkel pairs, nearly all in halides, and a like calculation of neutral oxygen vacancies was 0.8 eV off."}, "notes": ["Charges from +1 to −1 were calculated, in a supercell of 80 atoms whose images lie 10.4 Å apart. There, at one mean-value k-point, away from Γ, VASP relaxed eleven defect structures with PBEsol, and then, with r²SCAN, the best at each charge that the defect held. A relaxation stops, often at its first step in the second functional, once it is predicted to gain under 4 meV more in the first or 8 meV in the second, and that gain is counted. One that runs out of steps may have up to 50 meV left. The size correction (after Kumagai and Oba) uses a static permittivity of 14.5.", "The remaining notes are on the crystal's structure and ground state.", "The gap in r²SCAN is typically 20 to 30% too narrow, by our tests."], "caution": "Some of these results are doubtful; see the notes after them.", "structure": {"cell": {"a": 10.421}, "sites": [["Y", "24d", 0.2856, 0, 0.25], ["Sc", "8a", 0, 0, 0], ["O", "48e", 0.0921, 0.1357, 0.6277]], "relaxed_in": "r²SCAN", "starting_structure": "an ordered model of a disordered alloy, made by putting other elements into a structure from the Materials Project or the Crystallography Open Database and relaxing it with the learned potential PET-OMat"}, "values": {"host_band_gap_eV": 5.37, "stable_charges": null, "transition_levels": [{"charges": "+1/0", "above_valence_band_eV": null, "below_conduction_band_eV": null}, {"charges": "0/-1", "above_valence_band_eV": null, "below_conduction_band_eV": null}], "formation_energy_with_fermi_level_at_valence_band_top_eV": {"+1": -2.67, "0": null, "-1": 6.92}, "formation_energy_with_fermi_level_in_mid_gap_eV": 0.02, "growth_for_these_energies": {"favours_the_defect": "most", "chemical_potentials_from_elements_at_0_K_eV": {"Cl": -3.86, "O": -6.43}, "in_equilibrium_with": ["the phases into which the crystal would decompose, in its place", "elemental Sc", "solid Sc₂O₃ from the Materials Project", "solid Y₂O₃ from the Materials Project", "solid YOCl from the Materials Project"]}, "unpaired_electrons": {"+1": 0, "0": 1, "-1": 0}}, "ground_state": {"method": "r²SCAN", "program": "our DFT code", "energy_above_hull_meV_per_atom": 29, "magnetic_order": "none"}, "notes_on_the_results": {"notes": ["Aligned by the mean electrostatic potential, HSE06's valence-band top lies 0.73 eV below r²SCAN's, and its conduction-band bottom 0.30 eV above r²SCAN's, whose gap is 4.34 eV with the supercell's settings. Unless it is said below, a deep level stays put while those edges move, so its depth changes by that edge's shift.", "The charges' crossing (+1/−1) lies 4.79 eV above the valence-band top.", "At a charge of +1, it has 1 Sc at 2.48 Å, 3 Y at 2.50 to 2.70 Å and 2 O at 2.80 Å, where O had 1 Sc at 2.17 Å, 3 Y at 2.25 to 2.29 Å and 1 O at 2.81 Å, and lies 0.3 Å off the site. At a charge of −1, it has 3 Y at 2.51 to 2.68 Å, 1 Sc at 2.51 Å and 3 O at 2.77 to 3.04 Å, where O had 1 Sc at 2.17 Å, 3 Y at 2.25 to 2.29 Å and 1 O at 2.81 Å, and lies 0.3 Å off the site. At a charge of 0 the defect has the localised electron. It is shared by two Y, which close from 3.70 to 3.51 Å and hold 29% and 18% of its orbital.", "These energies put the crystal 24 meV per atom above its competing phases of other formulas, which is within the functional's error, so it is taken as level with them, which narrows the chemical potentials' range or fixes them.", "The following capture's numbers are only for information, and aren't settled, since the energy of one of its two charges isn't. At a charge of 0 the defect can capture a hole from the valence-band top, which frees 4.46 eV. The atoms then move, by 2.4 amu^½ Å in mass-weighted distance, and give 1.06 eV to phonons, so the emission peaks at 3.40 eV. Of that relaxation, 0.31 eV is the correction for the cell's size, mostly for the ions' polarisation beyond it. The motion and its forces are only those within the cell. By the forces that set off that motion, the phonons' mean energy is 54 meV, and so the Huang–Rhys factor is 20. That makes the band 0.56 eV wide at half its height in the cold, and 0.64 eV at 300 K. The two states' parabolas cross 2.7 eV up, which is the classical barrier to capture without light. Any error in HSE06's gap passes into these energies.", "At a charge of 0 the electron is loosely trapped. In our tests such ones came out up to 1.1 eV deeper than in HSE06, so that charge's energy and levels aren't settled.", "These numbers aren't settled, and are only for information. The charges that came out stable are +1, 0 and −1. With the Fermi level at the valence-band top, the formation energy came out at 1.79 eV at a charge of 0. A localised carrier's energy is from an orbital of the distorted cell without it, and moves with its band edge from r²SCAN to HSE06. Counted from the valence-band top, the runs put the level (+1/0) at 4.46 eV and the level (0/−1) at 5.13 eV.", "Cl₂ and O₂ are taken as no richer than at 1000 K and 1 bar, and all else is at 0 K. With the Fermi level less than 2.67 eV above the valence-band top its energy is below zero, so it would form until it had pushed the Fermi level back. The supercell's shape and volume were held, and the strain around this Cl reaches its images, so the formation energies may be too high or too low.", "Only the nearest neighbours are listed, so longer bonds may be left out. HSE06 often makes so wide a gap too narrow, by a few tenths of an eV or, in the widest, by over 2 eV, so levels may lie further from one edge or both than is given, and one just inside the true gap may be missed. The edges' error also passes into the formation energies of charged states, and of those with a shallow or localised carrier.", "The remaining notes are on the crystal's structure and ground state.", "The crystal lies 29 meV per atom above another structure of this formula, one built by analogy with a form of Ho₃ScO₆, in space group R-3."]}, "run_times": {"this_property": ["Our DFT code, r²SCAN single point (40 atoms, 3×3×3 k-mesh): 14 s on 4 vCPUs (Intel Xeon).", "Our DFT code, HSE06 single point with band energies (40 atoms, 2×2×2 k-mesh, bands at 1 k-point): 62 s on 16 vCPUs (AMD EPYC).", "Our DFT code, r²SCAN single point with band energies (40 atoms, 32 k-points, bands at 4 k-points): 19 s on 4 vCPUs (Intel Xeon).", "Our DFT code, r²SCAN DFPT Γ-point phonons, permittivity and Born charges with their ground state (40 atoms, 3×3×3 k-mesh, further k-points of its own for the field's response): 97 s on 16 vCPUs (AMD EPYC).", "pydefect, finite-size charge corrections, 17 runs: 2 to 4 s each on 4 vCPUs (Intel Xeon), summing to 42 s.", "Its runs, timed or not, include those on the perfect crystal, and any on an element, but not those behind its hull of competing phases."]}}